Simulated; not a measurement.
{"formula": "GeIrSe", "space_group": "P2_1", "property": "point defect", "of": {"defect": "O on Se's site", "site": ["Se", "2a", 0.3368, 0.2591, 0.9382]}, "method": {"name": "r²SCAN supercell at one k-point, searched from several starting structures in PBEsol, corrected for its size, and set against HSE06's band edges", "program": "VASP 6.6.1, with our DFT code for the band edges and the permittivity, and pydefect 0.10.1 for the correction"}, "notes": ["O₂ is taken as no richer than at 1000 K and 1 bar, and all else is at 0 K.", "The remaining notes are on the crystal's structure and ground state.", "With spin–orbit coupling a gap in r²SCAN is usually too narrow, so it needn't be nearer the real one than the gap without."], "caution": "Some of these results are doubtful; see the notes after them.", "values": {"host_band_gap_eV": 1.35, "stable_charges": [0, -1, -2], "transition_levels": [{"charges": "0/-1", "above_valence_band_eV": 1.18, "below_conduction_band_eV": 0.17}, {"charges": "-1/-2", "above_valence_band_eV": 1.2, "below_conduction_band_eV": 0.15}], "formation_energy_with_fermi_level_at_valence_band_top_eV": {"0": 1.94, "-1": 3.12, "-2": 4.32}, "formation_energy_with_fermi_level_in_mid_gap_eV": 1.94, "growth_for_these_energies": {"favours_the_defect": "most", "chemical_potentials_from_elements_at_0_K_eV": {"O": -2.39, "Se": -0.72}, "in_equilibrium_with": ["elemental Ir", "solid Ge₃Ir₂Se₃ from the Materials Project", "solid IrGe from the Materials Project", "solid GeO₂ from the Materials Project"]}, "unpaired_electrons": {"0": 0, "-1": 1, "-2": 0}, "capture_of_a_carrier": {"charge_before": -1, "captures": "hole", "zero_phonon_line_eV": 1.18, "relaxation_energy_eV": 0.29, "mean_phonon_energy_meV": 22, "huang_rhys_factor": 13.6, "classical_barrier_to_nonradiative_capture_eV": 0.68, "emission_peak_if_radiative_eV": 0.89, "emission_width_at_300_K_eV": 0.3}}, "structure": {"cell": {"a": 6.167, "b": 6.13, "c": 6.267, "beta": 113.92}, "sites": [["Ge", "2a", 0.1481, 0, 0.1285], ["Ge", "2a", 0.345, 0.494, 0.4279], ["Ir", "2a", 0.2708, 0.139, 0.5432], ["Ir", "2a", 0.2771, 0.64, 0.0442], ["Se", "2a", 0.1539, 0.7529, 0.6243], ["Se", "2a", 0.3368, 0.2591, 0.9382]], "relaxed_in": "r²SCAN", "starting_structure": "a calculated one from the Alexandria database"}, "ground_state": {"method": "r²SCAN", "program": "our DFT code", "energy_above_hull_meV_per_atom": 43, "magnetic_order": "none"}, "notes_on_the_results": {"notes": ["Charges from +2 to −2 were calculated, in a supercell of 72 atoms whose images lie 11.5 Å apart. There, at one mean-value k-point, away from Γ, VASP relaxed 17 defect structures with PBEsol, and then, with r²SCAN, the best at each charge that the defect held. A relaxation stops, often at its first step in the second functional, once it is predicted to gain under 4 meV more in the first or 8 meV in the second, and that gain is counted. One that runs out of steps may have up to 50 meV left. The size correction (after Kumagai and Oba) uses a static permittivity of 24 to 25 by axis. Of two sites it is on the one that is lowest at a charge of 0, by 0.61 eV in PBEsol. Its other charges were started only there, and on another site its levels may differ.", "Aligned by the mean electrostatic potential, HSE06's valence-band top lies 0.24 eV below r²SCAN's, and its conduction-band bottom 0.16 eV above r²SCAN's, whose gap is 0.96 eV with the supercell's settings. These values leave out spin–orbit coupling, which narrows the ground state's gap by 0.14 eV. Unless it is said below, a deep level stays put while those edges move, so its depth changes by that edge's shift.", "At a charge of 0, it has 1 Ge at 2.18 Å and 2 Ir at 2.20 Å, where Se had 3 Ir at 2.45 to 2.49 Å and 1 Ge at 2.53 Å (of which 1 Ir is now 2.77 Å away), and lies 0.3 Å off the site. At a charge of −1, with one unpaired electron and 72% of the atoms' spin on two Ir and one O, it has 1 Ge at 1.99 Å and 3 Ir at 2.30 to 2.65 Å, where Se had 3 Ir at 2.45 to 2.49 Å and 1 Ge at 2.53 Å. At a charge of −2, it has 1 Ge at 1.89 Å and 2 Ir at 2.42 to 2.58 Å, where Se had 3 Ir at 2.45 to 2.49 Å and 1 Ge at 2.53 Å (of which 1 Ir is now 2.99 Å away), and lies 0.4 Å off the site.", "These energies put the crystal 2 meV per atom above its competing phases of other formulas, which is within the functional's error, so it is taken as level with them, which narrows the chemical potentials' range or fixes them.", "At a charge of −1 the defect can capture a hole from the valence-band top, which frees 1.18 eV. The atoms then move, by 3.2 amu^½ Å in mass-weighted distance, and give 0.29 eV to phonons, so the emission peaks at 0.89 eV. Of that relaxation, 0.02 eV is the correction for the cell's size, mostly for the ions' polarisation beyond it. The motion and its forces are only those within the cell. By the forces that set off that motion, the phonons' mean energy is 22 meV, and so the Huang–Rhys factor is 14. That makes the band 0.19 eV wide at half its height in the cold, and 0.30 eV at 300 K. The two states' parabolas cross 0.68 eV up, which is the classical barrier to capture without light. Any error in HSE06's gap passes into these energies. Stiff modes rule the phonons' mean energy, so the Huang–Rhys factor is a lower bound. In our tests in GaN, this method's emission peaks were 0.15 to 0.9 eV too low.", "That near the conduction-band bottom, and at so high a charge, (−1/−2) may not lie in the gap at all, given the error of the correction for the cell's size.", "The level (−1/−2) lies inside r²SCAN's own conduction band, and would leave the gap if it moved with that edge to HSE06's. The charge −1 is stable by only 0.01 eV, which is within this method's error, so it may not be stable at all. An electron that might trap itself beside it wasn't sought. Only the nearest neighbours are listed, so longer bonds may be left out.", "The remaining notes are on the crystal's structure and ground state.", "The crystal lies 43 meV per atom above another structure of this formula, one built by analogy with a form of IrGeAs, in space group P2_1/c.", "At its size, the gap in r²SCAN is typically 20 to 40% too narrow, by our tests, and can be under half the real one."], "on_the_method": {"known_error": "This sort of defect wasn't checked systematically, but donors' levels deeper than 0.1 eV were 0.4 eV from measured ones on average, and anion vacancies' 0.6 eV; formation energies were 0.5 eV off for Schottky and Frenkel pairs, nearly all in halides, and a like calculation of neutral oxygen vacancies was 0.8 eV off."}}, "run_times": {"this_property": ["Our DFT code, r²SCAN single point (12 atoms, 48 k-points): 11 s on 4 vCPUs (AMD EPYC).", "Our DFT code, HSE06 single point with band energies (12 atoms, 72 k-points, bands at 7 k-points): 3.8 min on 16 vCPUs (AMD EPYC).", "Our DFT code, r²SCAN single point with band energies (12 atoms, 96 k-points, bands at 4 k-points): 20 s on 4 vCPUs (AMD EPYC).", "Our DFT code, r²SCAN DFPT Γ-point phonons, permittivity and Born charges with their ground state (12 atoms, 5×5×5 k-mesh, further k-points of its own for the field's response): 2.1 min on 16 vCPUs (AMD EPYC).", "pydefect, finite-size charge corrections, 16 runs: 2 to 4 s each on 4 vCPUs (AMD EPYC), summing to 49 s.", "Its runs, timed or not, include those on the perfect crystal, and any on an element, but not those behind its hull of competing phases."]}}